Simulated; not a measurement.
{"material": "amorphous SiO₂/largely crystalline HfO₂ with an oxide layer of 75% Eu and 25% Pr", "family": "dipole layers between amorphous silica and largely crystalline hafnia", "design": {"dopant": "Eu", "codopant": "Pr", "share": 25}, "added_cations_1e14_per_cm2": {"Eu": 5.44, "Pr": 1.81}, "method": "Learned potentials made this structure. NEP89 quenched the two films, and PET-MAD relaxed them, and then, with every mass set to 25 u, melted the middle of the stack at 5000 K, held it at 3200 K for 4.5 ps, cooled it to 1400 K in 9 ps and then to 100 K, and relaxed it. r²SCAN in VASP at 420 eV (PAW, Γ point, dipole correction) then relaxed it for up to 12 steps, towards 0.12 eV/Å. Atoms tagged 0 stayed where the potentials put them, and those tagged 2 moved as one body. A threshold shift is the vacuum step of a blank, which is the same stack with a layer of HfO₂, less this stack's. The learned potential is poor for open 4f shells, so it melted Y in place of Eu, and only the DFT relaxation tells the two apart. There Eu is trivalent, with its 4f electrons held in the core, so their levels are left out of the gap. The learned potential is poor for open 4f shells, so it melted La in place of Pr, and only the DFT relaxation tells the two apart. There Pr is trivalent, with its 4f electrons held in the core, so their levels are left out of the gap. Our DFT code has no PAW file of Eu, Gd or Yb with 4f in the core, so VASP calculated these cells. The undoped ones are our DFT code's.", "check_against_measurements": "This method missed its check: for six elements, differences between mean shifts were 0.32 V off, where 0.25 was allowed and predicting no change gives 0.44. That supports a large change's direction, and not its size. The other quantities are unchecked. No measured shift was compared for Eu. No measured shift was compared for Pr.", "limits": "There is no silicon channel, gate metal or fixed charge, and the layer was put at the interface by hand. The potentials have no explicit long-range electrostatics. PET-MAD's energies favour large dipoles more than r²SCAN's do, so it probably exaggerates differences between layers. The slab's free faces can set its gap. The melt's height is fixed by an assumed volume for each oxide, which the added thickness mostly repeats.", "note": "This is one small glass. Its step scatters from glass to glass by 0.6 to 1.2 V, depending on the layer, so only the mean of many is a prediction. A state's shares are of its weight inside VASP's PAW spheres, and another division would give other shares.", "caution": "Some of these results are doubtful; see the notes after them.", "zero_of_the_shifts": "The blank only adds HfO₂ to HfO₂, which should shift nothing, yet its vacuum step lies 0.26 ± 0.05 V from that of the stack with no layer, for an unknown cause. So the zero of these shifts is unsure by about that much, and those from the blank were mostly more negative than the measured ones.", "threshold_shift_of_all_cells_V": {"mean": -0.383, "standard_error": 0.066, "cells": 128, "mean_from_the_stack_with_no_layer": -0.118}, "r2SCAN": {"vacuum_step_hafnia_less_silica_eV": -2.048, "slab_gap_eV": 3.466, "highest_filled_state_shares": {"O": 0.95, "Si": 0.0, "Hf": 0.0, "Pr": 0.0, "Eu": 0.04}, "lowest_empty_state_shares": {"O": 0.14, "Si": 0.0, "Hf": 0.86, "Pr": 0.0, "Eu": 0.0}, "threshold_shift_V": 0.388, "largest_force_left_eV_per_angstrom": 0.445, "dopants": {"Eu": {"effective_coordination_number": 4.54, "oxygen_bond_angstrom": 2.249, "share_of_its_oxygens_on_Si": 0.5, "share_of_its_oxygens_on_Hf": 0.54}, "Pr": {"effective_coordination_number": 6.28, "oxygen_bond_angstrom": 2.463, "share_of_its_oxygens_on_Si": 0.21, "share_of_its_oxygens_on_Hf": 0.71}}, "Si_O_Si_bridges": 41, "oxygens_on_one_Si": 14, "O_O_bonds": 0}, "structure_from_the_learned_potentials": {"cell_angstrom": [10.5, 10.5, 29.0], "elements": "O O O O O O Si O O O O Si O Si O O O O O O Si Si O O O Si O O Si Si O O Si O O O Si Si O O O Si O Si O Si O O O O O Si Si Si O O Si Si O Si O Si O Si O O O Si O O O Si O Hf Hf O O Hf O Hf Hf O O Hf O O Hf O O O O O Hf Hf Hf O O O O O O Hf O Hf O O O Hf O Hf O Hf Hf Hf O O Hf O O O O O O Hf O O O O O O O O Hf O O O Hf Hf O O Hf Hf O O Pr Eu O Eu O O Eu Eu O O O Pr O O O O O Eu O Eu", "tags": "01110010100100101010101110010100001011001011010001100111001001001101110112221122112222222111111122212222122211122111112121111222112112212122211111111111111111111111", "positions_angstrom": [[5.513, 0.102, 5.423], [10.266, 0.528, 9.802], [8.248, 7.305, 12.074], [4.656, 4.628, 10.645], [1.048, 9.253, 6.186], [4.401, 6.578, 8.311], [4.342, 3.464, 9.523], [0.268, 1.223, 5.382], [0.368, 0.211, 12.399], [9.171, 1.807, 7.368], [7.974, 6.078, 5.254], [7.27, 0.738, 11.208], [6.774, 4.021, 6.232], [9.333, 6.546, 7.996], [4.407, 2.103, 10.4], [2.059, 8.61, 8.5], [2.079, 9.888, 10.683], [5.366, 3.629, 8.314], [9.191, 6.692, 9.596], [2.837, 3.448, 8.874], [5.243, 7.616, 9.252], [8.251, 4.642, 6.032], [6.335, 1.904, 12.062], [6.499, 7.033, 10.058], [4.179, 3.227, 12.83], [6.03, 10.327, 8.437], [4.247, 4.987, 6.269], [4.093, 8.235, 10.242], [10.263, 1.562, 8.52], [2.487, 8.472, 10.061], [8.074, 7.434, 7.441], [4.642, 2.486, 6.015], [9.298, 1.867, 5.748], [9.106, 3.44, 5.31], [4.078, 0.571, 12.572], [2.879, 0.58, 5.922], [0.936, 0.51, 10.941], [1.703, 5.969, 11.877], [4.71, 0.629, 7.896], [7.489, 8.835, 5.327], [8.359, 1.768, 10.671], [4.408, 0.924, 6.306], [8.403, 1.708, 15.821], [3.976, 0.062, 14.125], [7.22, 0.104, 7.384], [4.714, 1.907, 11.97], [5.75, 8.758, 8.2], [9.016, 5.047, 7.422], [2.831, 7.26, 6.366], [1.66, 2.006, 10.909], [2.58, 0.669, 14.758], [1.318, 0.357, 6.302], [1.547, 7.996, 7.093], [1.542, 3.317, 9.944], [3.259, 5.764, 12.494], [1.377, 4.621, 10.974], [7.268, 7.373, 6.007], [4.265, 6.544, 6.689], [5.632, 5.372, 13.209], [5.257, 3.793, 6.701], [1.049, 0.831, 7.839], [4.518, 4.749, 12.251], [5.643, 7.14, 6.047], [7.098, 10.354, 5.772], [7.627, 10.199, 12.349], [1.754, 7.242, 10.872], [0.276, 7.023, 7.375], [8.862, 3.043, 14.97], [7.854, 4.942, 10.963], [0.203, 3.063, 9.07], [8.124, 0.929, 5.11], [7.947, 6.526, 10.711], [0.024, 2.38, 18.967], [0.372, 1.89, 23.459], [0.372, 7.144, 23.458], [5.625, 3.043, 23.881], [2.431, 1.767, 19.448], [5.69, 3.389, 18.465], [9.126, 8.294, 23.882], [9.123, 9.729, 22.354], [0.611, 0.68, 19.766], [5.448, 1.947, 19.97], [2.117, 8.292, 23.884], [7.372, 7.146, 23.463], [7.372, 0.64, 21.873], [3.871, 0.64, 21.871], [2.122, 4.478, 22.361], [5.623, 8.294, 23.89], [9.123, 5.852, 23.831], [5.648, 4.686, 20.246], [6.841, 9.547, 15.632], [1.95, 2.958, 16.642], [1.902, 8.554, 17.954], [9.045, 8.777, 18.631], [7.12, 0.755, 19.796], [9.089, 4.873, 20.114], [7.376, 3.366, 22.066], [3.872, 5.891, 21.876], [0.375, 5.883, 21.878], [3.796, 4.316, 18.385], [0.374, 3.357, 22.069], [3.872, 7.142, 23.462], [5.619, 0.602, 23.828], [2.121, 9.727, 22.353], [4.115, 8.975, 14.217], [0.372, 8.607, 22.059], [2.125, 5.85, 23.832], [5.624, 4.483, 22.357], [9.387, 4.208, 15.958], [3.974, 0.435, 19.541], [5.695, 3.635, 16.268], [5.622, 9.731, 22.358], [9.126, 4.481, 22.36], [6.419, 5.203, 15.055], [4.882, 6.404, 15.71], [4.898, 1.464, 17.579], [1.818, 3.472, 18.495], [7.381, 10.126, 18.088], [2.12, 3.039, 23.889], [10.48, 7.483, 17.97], [3.873, 3.365, 22.072], [7.437, 2.188, 18.362], [1.998, 4.745, 20.268], [3.852, 5.823, 19.79], [0.373, 9.972, 18.147], [9.121, 0.6, 23.826], [3.873, 8.614, 22.073], [0.372, 0.633, 21.874], [7.602, 3.695, 14.152], [5.358, 7.03, 19.286], [7.371, 5.892, 21.878], [9.109, 7.46, 20.146], [7.288, 6.179, 19.697], [9.123, 3.042, 23.886], [5.62, 5.852, 23.831], [2.17, 9.867, 20.205], [7.373, 1.896, 23.455], [0.278, 6.163, 19.723], [7.371, 8.614, 22.072], [2.121, 0.597, 23.825], [3.871, 1.892, 23.457], [6.698, 0.823, 16.425], [2.259, 7.1, 19.296], [0.437, 4.944, 18.151], [5.671, 8.158, 17.156], [3.249, 7.104, 14.467], [3.695, 9.501, 18.034], [8.389, 3.314, 12.055], [1.038, 6.284, 13.332], [7.793, 6.621, 15.13], [3.806, 2.449, 15.839], [9.047, 3.716, 18.087], [5.661, 9.898, 20.21], [9.866, 2.486, 13.835], [9.846, 8.909, 14.781], [10.196, 6.688, 15.5], [7.144, 4.852, 18.19], [7.658, 7.451, 18.082], [6.396, 0.124, 9.971], [5.148, 0.911, 14.943], [9.11, 10.289, 20.143], [7.906, 8.612, 13.726], [2.007, 7.69, 16.161], [0.31, 0.433, 14.398]]}, "structure_after_r2SCAN": {"cell_angstrom": [10.5, 10.5, 29.0], "elements": "O O O O O O Si O O O O Si O Si O O O O O O Si Si O O O Si O O Si Si O O Si O O O Si Si O O O Si O Si O Si O O O O O Si Si Si O O Si Si O Si O Si O Si O O O Si O O O Si O Hf Hf O O Hf O Hf Hf O O Hf O O Hf O O O O O Hf Hf Hf O O O O O O Hf O Hf O O O Hf O Hf O Hf Hf Hf O O Hf O O O O O O Hf O O O O O O O O Hf O O O Hf Hf O O Hf Hf O O Pr Eu O Eu O O Eu Eu O O O Pr O O O O O Eu O Eu", "tags": "01110010100100101010101110010100001011001011010001100111001001001101110112221122112222222111111122212222122211122111112121111222112112212122211111111111111111111111", "positions_angstrom": [[5.513, 0.102, 5.423], [10.318, 0.587, 9.87], [8.315, 7.384, 11.958], [4.647, 4.658, 10.571], [1.048, 9.253, 6.186], [4.401, 6.578, 8.311], [4.35, 3.461, 9.5], [0.268, 1.223, 5.382], [0.5, 0.244, 12.487], [9.171, 1.807, 7.368], [7.974, 6.078, 5.254], [7.417, 0.911, 10.923], [6.774, 4.021, 6.232], [9.333, 6.546, 7.996], [4.439, 2.108, 10.357], [2.059, 8.61, 8.5], [2.1, 9.867, 10.705], [5.366, 3.629, 8.314], [9.232, 6.717, 9.583], [2.837, 3.448, 8.874], [5.235, 7.629, 9.242], [8.251, 4.642, 6.032], [6.497, 1.908, 11.905], [6.495, 7.082, 10.04], [4.385, 3.217, 12.782], [6.03, 10.327, 8.437], [4.247, 4.987, 6.269], [4.102, 8.24, 10.253], [10.263, 1.562, 8.52], [2.499, 8.469, 10.046], [8.074, 7.434, 7.441], [4.642, 2.486, 6.015], [9.298, 1.867, 5.748], [9.106, 3.44, 5.31], [4.22, 0.532, 12.432], [2.879, 0.58, 5.922], [0.999, 0.517, 11.001], [1.648, 5.943, 11.808], [4.71, 0.629, 7.896], [7.489, 8.835, 5.327], [8.249, 1.965, 10.057], [4.408, 0.924, 6.306], [8.744, 2.082, 15.351], [4.2, 0.134, 14.015], [7.22, 0.104, 7.384], [4.898, 1.878, 11.877], [5.75, 8.758, 8.2], [9.016, 5.047, 7.422], [2.831, 7.26, 6.366], [1.711, 2.027, 10.917], [2.83, 0.746, 14.668], [1.318, 0.357, 6.302], [1.547, 7.996, 7.093], [1.566, 3.306, 9.927], [3.155, 5.568, 12.433], [1.204, 4.608, 10.921], [7.268, 7.373, 6.007], [4.265, 6.544, 6.689], [5.564, 5.602, 13.073], [5.257, 3.793, 6.701], [1.049, 0.831, 7.839], [4.558, 4.755, 12.164], [5.643, 7.14, 6.047], [7.098, 10.354, 5.772], [8.16, 10.492, 11.957], [1.797, 7.193, 10.798], [0.276, 7.023, 7.375], [9.108, 3.39, 14.386], [7.792, 5.0, 10.825], [0.178, 3.072, 9.115], [8.124, 0.929, 5.11], [7.942, 6.579, 10.646], [0.245, 2.743, 18.458], [0.562, 2.209, 22.828], [0.563, 7.464, 22.826], [5.815, 3.362, 23.249], [2.626, 2.095, 18.866], [5.87, 3.678, 17.958], [9.316, 8.613, 23.251], [9.313, 10.049, 21.722], [0.828, 1.014, 19.151], [5.688, 2.274, 19.47], [2.307, 8.611, 23.252], [7.562, 7.465, 22.831], [7.562, 0.96, 21.241], [4.062, 0.959, 21.239], [2.313, 4.798, 21.729], [5.813, 8.613, 23.258], [9.313, 6.171, 23.199], [5.817, 5.002, 19.644], [7.178, 10.004, 15.123], [2.009, 3.191, 16.076], [2.174, 8.896, 17.487], [9.269, 9.122, 18.027], [7.312, 1.041, 19.224], [9.291, 5.204, 19.506], [7.566, 3.686, 21.434], [4.062, 6.211, 21.244], [0.566, 6.202, 21.246], [3.988, 4.601, 17.731], [0.564, 3.676, 21.437], [4.062, 7.462, 22.83], [5.81, 0.922, 23.196], [2.311, 10.046, 21.721], [4.492, 9.08, 14.257], [0.562, 8.926, 21.428], [2.315, 6.169, 23.2], [5.814, 4.802, 21.725], [9.444, 4.636, 15.379], [4.198, 0.789, 18.918], [6.134, 3.675, 15.773], [5.812, 10.05, 21.727], [9.316, 4.8, 21.728], [6.806, 5.406, 14.699], [5.224, 6.488, 15.525], [5.017, 1.798, 17.155], [1.998, 3.792, 17.917], [7.593, 10.447, 17.53], [2.31, 3.358, 23.257], [10.772, 7.866, 17.549], [4.063, 3.684, 21.44], [7.607, 2.468, 17.814], [2.206, 5.048, 19.645], [4.063, 6.15, 19.16], [0.625, 10.374, 17.486], [9.311, 0.919, 23.195], [4.063, 8.933, 21.442], [0.562, 0.952, 21.243], [7.88, 3.979, 13.5], [5.576, 7.348, 18.694], [7.561, 6.212, 21.247], [9.295, 7.8, 19.566], [7.484, 6.53, 19.079], [9.313, 3.361, 23.254], [5.811, 6.171, 23.199], [2.356, 10.176, 19.564], [7.563, 2.216, 22.824], [0.473, 6.497, 19.141], [7.562, 8.933, 21.44], [2.311, 0.917, 23.193], [4.061, 2.212, 22.825], [6.962, 1.265, 15.947], [2.486, 7.432, 18.82], [0.651, 5.317, 17.511], [5.957, 8.515, 16.523], [3.612, 7.112, 14.21], [3.974, 9.784, 17.475], [9.074, 3.463, 11.375], [0.96, 6.332, 13.206], [7.97, 6.96, 14.814], [3.996, 2.822, 15.301], [9.223, 4.006, 17.492], [5.845, 10.219, 19.612], [10.251, 2.836, 13.411], [10.117, 9.189, 14.82], [10.456, 6.878, 15.258], [7.297, 5.172, 17.6], [7.921, 7.772, 17.509], [6.388, 0.088, 9.967], [5.343, 1.142, 14.628], [9.328, 10.602, 19.532], [8.329, 8.957, 13.442], [2.32, 7.816, 15.826], [0.525, 0.774, 14.514]]}, "notes_on_the_results": {"known_limit": "Where our DFT code holds a lanthanide's 4f shell in the core, it uses pslibrary's PAW files with an added f projector. That projector was set by agreement with VASP, so a repeat in VASP isn't wholly independent. "}, "run_times": ["melt and quench of 2 cells with the learned potential PET-MAD, 64 runs (164 atoms): 2,054 to 5,279 s each on 4 vCPUs (AMD EPYC, Intel Xeon).", "r²SCAN relaxation in VASP, 128 runs (164 atoms): 1,186 to 5,922 s each on 16 vCPUs (AMD EPYC, Intel Xeon).", "HSE06 single point in VASP, 4 runs (164 atoms): 1,214 to 2,394 s each on 16 vCPUs (AMD EPYC)."]}